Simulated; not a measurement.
{"series": "Core levels after adsorption of H2S and the thiols, RSH, on α-cristobalite SiO₂(101) with 4.9 single silanols per nm²", "what_changes": "the group R", "about": "These values are gathered from the members' own records, and the series may have further members that aren't given here. A pair of members is compared in the methods that have both. The methods disagree on it if two put it in opposite orders, each by more than any stated margin, and it's otherwise too close to tell if one is within that margin. Signs are counted likewise. A percentage is null where the mean size is within the margin. Agreement between methods doesn't show that they're right.", "quantities": [{"quantity": "S 2p3/2 binding energy from the clean face's vacuum level, in eV", "methods_and_checks": ["Plane-wave PAW DFT in VASP 6.6.1, as the difference of total energies with and without a core hole, corrected on a surface for the hole's periodic images. Each functional takes the same structure, which r²SCAN+rVV10 in our DFT code relaxed, mostly from a learned potential's proposal. Each element's binding energies are tied to one measured line, so the functionals' agreement on their size shows little, and it's their changes between members that test them. The runs have a frozen core, and on our test molecules r²SCAN's 2p shifts of Al, Si, P and S were on average 6 to 7% larger than all-electron PySCF's, by up to 0.6 eV, and some metals' were off by as large a share or more. A small shift whose initial- and final-state parts nearly cancel can be off by a larger one. A member with unlike atoms of an element gives the sort that its note names. Unless the quantity names an element, that atom can be of another element from one member to the next, as the one that binds comes first. Outside metals each face has its own zero, its vacuum level, so a change of binding energy between faces includes that of their potentials, and spectra wouldn't show it as it stands. Members can differ in their site and coverage, and their own records have the known errors."], "members": [{"member": "BuSH", "note": "2p3/2 of S in BuSH (which has no bond to the surface), bonded to H and C; its sort is unchecked against measurements", "r²SCAN": 169.01, "HSE06": 169.03, "PBEsol": 169.0}, {"member": "HexSH", "note": "2p3/2 of S in HexSH (which has no bond to the surface), bonded to H and C; its sort is unchecked against measurements", "r²SCAN": 168.79, "HSE06": 168.81, "PBEsol": 168.8}, {"member": "PhSH", "note": "2p3/2 of S in PhSH (which has no bond to the surface), bonded to H and C; its sort is unchecked against measurements", "r²SCAN": 169.23, "HSE06": 169.26, "PBEsol": 169.23}], "agreement": {"margin": 0.1, "all methods": {"on_each_member's_sign": {"agree": 3, "disagree": 0}, "on_each_pair's_order": {"agree": 3, "disagree": 0}}, "HSE06 against r²SCAN": {"on_each_member's_sign": {"agree": 3, "disagree": 0}, "on_each_pair's_order": {"agree": 3, "disagree": 0}, "mean_difference": 0.0233, "mean_absolute_difference_as_percent_of_the_mean_size": 0.0, "mean_absolute_difference_in_changes_between_members_as_percent_of_their_mean_size": 2.3}, "PBEsol against r²SCAN": {"on_each_member's_sign": {"agree": 3, "disagree": 0}, "on_each_pair's_order": {"agree": 3, "disagree": 0}, "mean_difference": 0.0, "mean_absolute_difference_as_percent_of_the_mean_size": 0.0, "mean_absolute_difference_in_changes_between_members_as_percent_of_their_mean_size": 4.5}}}, {"quantity": "shift of the named atom's line from the free molecule's, in eV", "methods_and_checks": ["Plane-wave PAW DFT in VASP 6.6.1, as the difference of total energies with and without a core hole, corrected on a surface for the hole's periodic images. Each functional takes the same structure, which r²SCAN+rVV10 in our DFT code relaxed, mostly from a learned potential's proposal. Each element's binding energies are tied to one measured line, so the functionals' agreement on their size shows little, and it's their changes between members that test them. The runs have a frozen core, and on our test molecules r²SCAN's 2p shifts of Al, Si, P and S were on average 6 to 7% larger than all-electron PySCF's, by up to 0.6 eV, and some metals' were off by as large a share or more. A small shift whose initial- and final-state parts nearly cancel can be off by a larger one. A member with unlike atoms of an element gives the sort that its note names. Unless the quantity names an element, that atom can be of another element from one member to the next, as the one that binds comes first. Outside metals each face has its own zero, its vacuum level, so a change of binding energy between faces includes that of their potentials, and spectra wouldn't show it as it stands. Members can differ in their site and coverage, and their own records have the known errors."], "members": [{"member": "BuSH", "note": "2p3/2 of S in BuSH (which has no bond to the surface), bonded to H and C; counted from free BuSH's S bonded to H and C; its sort is unchecked against measurements", "r²SCAN": -0.03, "HSE06": -0.04, "PBEsol": -0.08}, {"member": "PhSH", "note": "2p3/2 of S in PhSH (which has no bond to the surface), bonded to H and C; counted from free PhSH's S bonded to H and C; its sort is unchecked against measurements", "r²SCAN": -0.17, "HSE06": -0.17, "PBEsol": -0.21}], "agreement": {"margin": 0.1, "all methods": {"on_each_member's_sign": {"agree": 1, "disagree": 0, "too_close_to_tell": 1}, "on_each_pair's_order": {"agree": 1, "disagree": 0}}, "HSE06 against r²SCAN": {"on_each_member's_sign": {"agree": 1, "disagree": 0, "too_close_to_tell": 1}, "on_each_pair's_order": {"agree": 1, "disagree": 0}, "mean_difference": -0.005, "mean_absolute_difference_as_percent_of_the_mean_size": null, "mean_absolute_difference_in_changes_between_members_as_percent_of_their_mean_size": 7.1}, "PBEsol against r²SCAN": {"on_each_member's_sign": {"agree": 1, "disagree": 0, "too_close_to_tell": 1}, "on_each_pair's_order": {"agree": 1, "disagree": 0}, "mean_difference": -0.045, "mean_absolute_difference_as_percent_of_the_mean_size": null, "mean_absolute_difference_in_changes_between_members_as_percent_of_their_mean_size": 7.1}}}, {"quantity": "C 1s binding energy from the clean face's vacuum level, in eV", "methods_and_checks": ["Plane-wave PAW DFT in VASP 6.6.1, as the difference of total energies with and without a core hole, corrected on a surface for the hole's periodic images. Each functional takes the same structure, which r²SCAN+rVV10 in our DFT code relaxed, mostly from a learned potential's proposal. Each element's binding energies are tied to one measured line, so the functionals' agreement on their size shows little, and it's their changes between members that test them. The runs have a frozen core, and on our test molecules r²SCAN's 2p shifts of Al, Si, P and S were on average 6 to 7% larger than all-electron PySCF's, by up to 0.6 eV, and some metals' were off by as large a share or more. A small shift whose initial- and final-state parts nearly cancel can be off by a larger one. A member with unlike atoms of an element gives the sort that its note names. Unless the quantity names an element, that atom can be of another element from one member to the next, as the one that binds comes first. Outside metals each face has its own zero, its vacuum level, so a change of binding energy between faces includes that of their potentials, and spectra wouldn't show it as it stands. Members can differ in their site and coverage, and their own records have the known errors."], "members": [{"member": "BuSH", "note": "1s of C in BuSH (which has no bond to the surface), bonded to 2 H, C and S; its sort is unchecked against measurements", "r²SCAN": 291.0, "HSE06": 291.02, "PBEsol": 290.99}, {"member": "HexSH", "note": "1s of C in HexSH (which has no bond to the surface), bonded to 2 H, C and S; its sort is unchecked against measurements", "r²SCAN": 290.82, "HSE06": 290.84, "PBEsol": 290.81}, {"member": "PhSH", "note": "1s of C in PhSH (which has no bond to the surface), bonded to 2 C and S; its sort is unchecked against measurements", "r²SCAN": 291.15, "HSE06": 291.21, "PBEsol": 291.22}], "agreement": {"margin": 0.1, "all methods": {"on_each_member's_sign": {"agree": 3, "disagree": 0}, "on_each_pair's_order": {"agree": 3, "disagree": 0}}, "HSE06 against r²SCAN": {"on_each_member's_sign": {"agree": 3, "disagree": 0}, "on_each_pair's_order": {"agree": 3, "disagree": 0}, "mean_difference": 0.0333, "mean_absolute_difference_as_percent_of_the_mean_size": 0.0, "mean_absolute_difference_in_changes_between_members_as_percent_of_their_mean_size": 12.1}, "PBEsol against r²SCAN": {"on_each_member's_sign": {"agree": 3, "disagree": 0}, "on_each_pair's_order": {"agree": 3, "disagree": 0}, "mean_difference": 0.0167, "mean_absolute_difference_as_percent_of_the_mean_size": 0.0, "mean_absolute_difference_in_changes_between_members_as_percent_of_their_mean_size": 24.2}}}]}